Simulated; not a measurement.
{"formula": "CdSiSb2", "space_group": "I-42d", "property": "point defect", "of": {"defect": "Sb vacancy"}, "method": {"name": "DD-RSH-CAM supercell at one k-point, with the atoms held where r²SCAN+rVV10 left them after a search in PBEsol, and corrected for its size", "program": "VASP 6.6.1, with our DFT code for the band gap and the permittivities, and pydefect 0.10.1 for the correction", "known_error": "Seven anion vacancies' levels were 0.2 eV from measured ones on average."}, "notes": ["Charges from +3 to −3 were calculated, in a supercell of 48 atoms whose images lie 11.6 Å apart. There, at one mean-value k-point, away from Γ, VASP relaxed 20 defect structures with PBEsol, and then, with r²SCAN+rVV10, the best at each charge that the defect held. A relaxation stops, often at its first step in the second functional, once it is predicted to gain under 4 meV more in the first or 8 meV in the second, and that gain is counted. One that runs out of steps may have up to 50 meV left. The size correction (after Kumagai and Oba) uses a static permittivity of 16.0.", "VASP then ran DD-RSH-CAM on four of the defect's structures and on the perfect cell, with the atoms held. Those are the states that were stable in r²SCAN or might become so, and the hybrid hasn't tested any other charge. The valence-band top is the perfect cell's highest level, moved by r²SCAN's step from its k-point to the true top, and the gap of 0.9 eV is DD-RSH-CAM's by our DFT code. These values leave out spin–orbit coupling, which narrows the ground state's gap by 0.14 eV. DD-RSH-CAM's share of exact exchange falls from 100% at short range to 7% at long range, which is the inverse of the crystal's electronic permittivity, and is half way between at 0.4 Å.", "A shallow level's depth isn't the hybrid's own, since the model takes its mass and permittivity from the study in r²SCAN.", "The remaining notes are on the crystal's structure and ground state.", "Without spin–orbit coupling, a narrow gap in r²SCAN+rVV10 of a compound of Sb, Te, Hg or Tl can be too wide as well as too narrow.", "With spin–orbit coupling a gap in r²SCAN+rVV10 is usually too narrow, so it needn't be nearer the real one than the gap without."], "caution": "Some of these results are doubtful; see the notes after them.", "values": {"host_band_gap_eV": 0.95, "stable_charges": [0, -1], "further_charges_may_be_stable": true, "transition_levels": [{"charges": "0/-1", "above_valence_band_eV": 0.01, "below_conduction_band_eV": 0.93, "kind": "shallow acceptor"}]}, "structure": {"cell": {"a": 6.318, "c": 11.984}, "sites": [["Cd", "4a", 0, 0, 0], ["Si", "4b", 0, 0, 0.5], ["Sb", "8d", 0.2788, 0.25, 0.125]], "relaxed_in": "r²SCAN+rVV10", "starting_structure": "a calculated one from the Alexandria database"}, "ground_state": {"method": "r²SCAN+rVV10", "program": "our DFT code", "energy_above_hull_meV_per_atom": 79, "magnetic_order": "none"}, "notes_on_the_results": {"notes": ["As the Fermi level rises through the gap, the defect's charge goes from 0 to −1. (0/−1) is shallow: no deeper state of its hole was found, and a hydrogen-like model with a calculated band mass of 0.24 free-electron masses binds it by roughly 0.013 eV. No positive state was found to be stable in the gap.", "Counting from the valence-band top, the study from r²SCAN+rVV10's energies, in HSE06's gap of 0.9 eV, has (0/−1) shallow, about 0.013 eV from the valence-band top by a hydrogen-like model; (−1/−2) at 0.82 eV. That puts (−1/−2) 0.12 eV below HSE06's conduction-band bottom.", "At a charge of −1, one Cd atom nearby moves 3.0 Å, into the empty site, and then has 2 Si at 2.55 Å and 1 Cd at 3.27 Å.", "At a charge of −1 it has in effect become Cd on Sb's site beside a vacancy of Cd. No barrier to that change was calculated, so a plain vacancy may persist, with other levels. Only the nearest neighbours are listed, so longer bonds may be left out.", "The study in r²SCAN has these doubts, which the hybrid hasn't tested. With the Fermi level at the conduction-band bottom, Si on Sb's site and a distant vacancy of Si together cost 0.8 eV less, so there this vacancy may turn into such a pair."]}, "run_times": {"this_property": ["Our DFT code, r²SCAN DFPT permittivity and Born charges with their ground state (8 atoms, 200 k-points, further k-points of its own for the field's response): 52 s on 16 vCPUs (AMD EPYC).", "Our DFT code, RPA@r²SCAN dielectric matrix at one q-point with its ground state (8 atoms, 4 k-points, 998 empty bands, 150 eV screening cutoff): 30 s on 16 vCPUs (AMD EPYC).", "Our DFT code, DD-RSH-CAM single point (8 atoms, 75 k-points): 88 s on 16 vCPUs (AMD EPYC).", "Our DFT code, DD-RSH-CAM's screened stand-in single point with band energies (8 atoms, 75 k-points, bands at 2 k-points): 81 s on 16 vCPUs (AMD EPYC).", "Our DFT code, r²SCAN single point, 2 runs (8 atoms): 6 s (36 k-points) and 9 s (200 k-points) on 4 vCPUs (AMD EPYC).", "Our DFT code, r²SCAN single point with band energies, 2 runs (8 atoms, 5×5×5 k-mesh): 9 s (bands at 3 k-points) and 19 s (bands at 61 k-points) on 4 vCPUs (AMD EPYC).", "Our DFT code, HSE06 single point with band energies (8 atoms, 75 k-points, bands at 2 k-points): 62 s on 16 vCPUs (AMD EPYC).", "Our DFT code, r²SCAN single point with band energies (8 atoms, 75 k-points, bands at 4 k-points): 15 s on 4 vCPUs (Intel Xeon).", "Our DFT code, r²SCAN DFPT Γ-point phonons, permittivity and Born charges with their ground state (8 atoms, 200 k-points, further k-points of its own for the field's response): 1.9 min on 16 vCPUs (Intel Xeon).", "pydefect, finite-size charge corrections, 25 runs: 2 to 3 s each on 4 vCPUs (AMD EPYC), summing to 64 s.", "Its runs, timed or not, include those on the perfect crystal, and the semilocal search for the defect's structures."]}}